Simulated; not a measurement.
{"formula": "RbSnPS4", "space_group": "P2_1/m", "property": "band gap under pressure", "method": {"name": "r²SCAN+rVV10, from cells of slightly less and more volume with the shape and atoms relaxed, at 0 K", "program": "dft", "known_error": "In our tests of r²SCAN on nine mostly stiff crystals without moments, the gap's dE/d ln V was on average 1.0 eV from the measured one and its dE/dP 7 meV per GPa, though a soft crystal's error per GPa can be many times that."}, "notes": ["The slopes leave out spin–orbit coupling, which can change them.", "The remaining notes are on the crystal's structure and ground state.", "The gap in r²SCAN+rVV10 is typically 20 to 30% too narrow, by our tests."], "caution": "Some of these results are doubtful; see the notes after them.", "values": {"gap_slope_with_pressure_meV_per_GPa": -152, "gap_slope_with_log_volume_eV": 2.89, "least_direct_gap_slope_with_log_volume_eV": 2.98, "hydrostatic_bulk_modulus_GPa": 19.0}, "structure": {"cell": {"a": 6.234, "b": 6.602, "c": 9.364, "beta": 111.78}, "sites": [["Rb", "2e", 0.1626, 0.25, 0.4138], ["Sn", "2e", 0.2824, 0.25, 0.9953], ["P", "2e", 0.6937, 0.25, 0.7987], ["S", "2e", 0.8759, 0.25, 0.0362], ["S", "2e", 0.9223, 0.25, 0.6918], ["S", "4f", 0.5095, 0.4985, 0.2562]], "relaxed_in": "r²SCAN+rVV10", "starting_structure": "a calculated one from the Alexandria database"}, "ground_state": {"method": "r²SCAN+rVV10", "program": "dft", "energy_above_hull_meV_per_atom": 13, "band_gap_eV": 2.01, "band_gap_with_spin_orbit_eV": 1.98, "magnetic_order": "none"}, "notes_on_the_results": {"notes": ["With 2% less and more volume (steps of 0.02 in ln V), and the shape and atoms relaxed, the pressure changes by +0.41 and −0.35 GPa, which is a bulk modulus of 19.0 GPa. Each 1% of volume changes a by 0.51%, b by 0.24% and c by 0.15%, and the angles too.", "The r²SCAN+rVV10 gap changes by −59 meV when squeezed and by +57 meV when stretched, so dE/d ln V is 2.89 eV and dE/dP is −151.9 meV per GPa.", "The least direct gap changes by −61 meV when squeezed and by +59 meV when stretched, so its dE/d ln V is 2.98 eV and its dE/dP is −156.6 meV per GPa.", "Its elastic constants didn't settle whether the structure is mechanically stable, and these results are for it with its symmetry kept.", "The remaining notes are on the crystal's structure and ground state.", "The crystal lies 13 meV per atom above another structure of this formula, one built by analogy with a form of KSnPS₄, in space group P2_1/c."]}, "run_times": {"this_property": ["r²SCAN+rVV10 relaxation in a fixed cell, 9 runs (14 atoms, 120 k-points): from 10 s (1 step) to 41 s (7 steps) on 16 vCPUs (Intel Xeon), summing to 3.5 min.", "r²SCAN+rVV10 single point with band energies, 3 runs (14 atoms, 24 k-points, bands at 53 k-points): 7 to 11 s each on 16 vCPUs (Intel Xeon), summing to 26 s.", "Together these used 62 vCPU-minutes."]}}